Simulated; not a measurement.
{"formula": "LaGdZn6Si3", "space_group": "P-6", "property": "magnetic ground state among collinear orders", "method": {"name": "r²SCAN", "program": "dft", "known_error": "On compounds whose moments are Gd's in our tests, it told rightly whether a magnet has a net moment or is an antiferromagnet in 74 of 88, and gave a net moment to 14 of the 68 antiferromagnets. Its competing phases and elements may have used any of our builds. Put on one zero, their energies agreed within 0.13 meV per atom in nine of ten, but about one magnetic run in fifty ended in another state."}, "notes": ["The moments are spins alone, and a site's is that within a sphere whose radius is about 0.4 of its atom's shortest bond.", "r²SCAN can choose the wrong magnetic order in a metal."], "caution": "Some of these results are doubtful; see the notes after them.", "structure": {"cell": {"a": 7.496, "c": 4.059}, "sites": [["La", "1a", 0, 0, 0], ["Gd", "1c", "1/3", "2/3", 0], ["Zn", "3j", 0.4841, 0.1348, 0], ["Zn", "3k", 0.3685, 0.3307, 0.5], ["Si", "3k", 0.0435, 0.3395, 0.5]], "relaxed_in": "r²SCAN", "starting_structure": "a calculated one from the Open Quantum Materials Database"}, "values": {"magnetic_order": "antiferromagnetic", "kind_of_order_is_decided_in_this_method": true, "net_moment_μB_per_formula_unit": 0.0, "site_moments_μB": {"Gd": [7.11, -7.11]}, "list_of_orders": [{"order": "the ground state's order (spins opposed in all of the Gd–Gd pairs at 4.06 Å and none at 7.50 Å)", "energy_meV_per_magnetic_atom": -10.4}, {"order": "spins opposed in all of the Gd–Gd pairs at 4.06 Å and 2/3 at 7.50 Å", "energy_meV_per_magnetic_atom": -3.4}, {"order": "spins opposed in none of the Gd–Gd pairs at 4.06 Å and 2/3 at 7.50 Å", "energy_meV_per_magnetic_atom": -3.2}, {"order": "parallel spins", "energy_meV_per_magnetic_atom": 0}]}, "ground_state": {"method": "r²SCAN", "program": "dft", "energy_above_hull_meV_per_atom": 3}, "notes_on_the_results": {"notes": ["By their coarse meshes of k-points, the list's energies can be several meV off.", "Spins are opposed in all of the Gd–Gd pairs at 4.06 Å. The spins form alternating (001) layers, 4.1 Å apart.", "This is the lowest state found from four collinear starts. The list's distances and energies, per Gd, are from rougher runs with fewer k-points, on the structure relaxed from parallel spins. With the full k-points, and relaxed only where that promised a gain, this state lies 8.1 meV per Gd below parallel spins. Relaxing this order promised next to no gain, so its structure is the one to which the parallel start relaxed."]}}